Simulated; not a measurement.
{"series": "The ions of VO(OiPr)ₙ, in the gas", "what_changes": "the number of OiPr ligands, n", "about": "These values are gathered from the members' own records, and the series may have further members that aren't given here. A pair of members is compared in the methods that have both. The methods disagree on it if two put it in opposite orders, each by more than any stated margin, and it's otherwise too close to tell if one is within that margin. Signs are counted likewise. A percentage is null where the mean size is within the margin. Agreement between methods doesn't show that they're right.", "quantities": [{"quantity": "the vertical ionisation energy, in eV", "methods_and_checks": ["Single points in PySCF, in a triple-zeta basis with diffuse functions (quadruple zeta for CCSD(T)), on ωB97X-D3(BJ) structures, with a shared spin–orbit shift and, unless the value is vertical, zero-point energy. A member may never have been made. The check that follows covers only the members that are marked as within it. On 24 measured vertical ionisation energies of transition metals' compounds (d⁰ and d¹⁰ halides and oxides, metallocenes and two carbonyls), ωB97M-V is off by a mean of 0.22 eV (2.3%), which passes the limit of 5% that was set beforehand, as do its trends."], "members": [{"member": "VO", "note": "In the reference determinant of B2GP-PLYP-D3(BJ), VO⁺ at the neutral's structure is a mixture of spins (⟨S²⟩ is 2.20, against 2.00 for a pure triplet), which makes B2GP-PLYP-D3(BJ) less sure.", "ωB97M-V": 7.25, "PBE0-D3(BJ)": 7.5, "r²SCAN-D4": 7.61, "B2GP-PLYP-D3(BJ)": 7.26, "CCSD(T)": 7.27}, {"member": "VO(OiPr)", "note": "ωB97M-V is 0.37 eV from CCSD(T) for this value, so the main value is unsure. In the reference determinant of B2GP-PLYP-D3(BJ), VO(OiPr)⁺ at the neutral's structure is a mixture of spins (⟨S²⟩ is 0.95, against 0.75 for a pure doublet), which makes B2GP-PLYP-D3(BJ) less sure.", "ωB97M-V": 8.37, "PBE0-D3(BJ)": 8.24, "r²SCAN-D4": 7.82, "B2GP-PLYP-D3(BJ)": 7.96, "CCSD(T)": 8.0}, {"member": "VO(OiPr)2", "ωB97M-V": 8.34, "PBE0-D3(BJ)": 8.13, "r²SCAN-D4": 7.7, "B2GP-PLYP-D3(BJ)": 7.23}, {"member": "VO(OiPr)3", "note": "In the reference determinant of B2GP-PLYP-D3(BJ), VO(OiPr)3⁺ at the neutral's structure is a mixture of spins (⟨S²⟩ is 1.05, against 0.75 for a pure doublet), which makes B2GP-PLYP-D3(BJ) less sure.", "ωB97M-V": 9.6, "PBE0-D3(BJ)": 9.12, "r²SCAN-D4": 8.76, "B2GP-PLYP-D3(BJ)": 9.57}], "agreement": {"margin": 0.05, "all methods": {"on_each_member's_sign": {"agree": 4, "disagree": 0}, "on_each_pair's_order": {"agree": 4, "disagree": 0, "too_close_to_tell": 2}}, "PBE0-D3(BJ) against ωB97M-V": {"on_each_member's_sign": {"agree": 4, "disagree": 0}, "on_each_pair's_order": {"agree": 5, "disagree": 0, "too_close_to_tell": 1}, "mean_difference": -0.142, "mean_absolute_difference_as_percent_of_the_mean_size": 3.2, "mean_absolute_difference_in_changes_between_members_as_percent_of_their_mean_size": 32.1}, "r²SCAN-D4 against ωB97M-V": {"on_each_member's_sign": {"agree": 4, "disagree": 0}, "on_each_pair's_order": {"agree": 5, "disagree": 0, "too_close_to_tell": 1}, "mean_difference": -0.417, "mean_absolute_difference_as_percent_of_the_mean_size": 7.1, "mean_absolute_difference_in_changes_between_members_as_percent_of_their_mean_size": 52.1}, "B2GP-PLYP-D3(BJ) against ωB97M-V": {"on_each_member's_sign": {"agree": 4, "disagree": 0}, "on_each_pair's_order": {"agree": 4, "disagree": 0, "too_close_to_tell": 2}, "mean_difference": -0.385, "mean_absolute_difference_as_percent_of_the_mean_size": 4.6, "mean_absolute_difference_in_changes_between_members_as_percent_of_their_mean_size": 52.8}, "CCSD(T) against ωB97M-V": {"on_each_member's_sign": {"agree": 2, "disagree": 0}, "on_each_pair's_order": {"agree": 1, "disagree": 0}, "mean_difference": -0.175, "mean_absolute_difference_as_percent_of_the_mean_size": 2.5, "mean_absolute_difference_in_changes_between_members_as_percent_of_their_mean_size": 34.8}}}, {"quantity": "the adiabatic ionisation energy, in eV", "methods_and_checks": ["Single points in PySCF, in a triple-zeta basis with diffuse functions (quadruple zeta for CCSD(T)), on ωB97X-D3(BJ) structures, with a shared spin–orbit shift and, unless the value is vertical, zero-point energy. A member may never have been made. Each ion has the lowest form that any start reached. Other isomers weren't searched for, and may lie lower. The check that follows covers only the members that are marked as within it. On 23 measured adiabatic ionisation energies of transition metals' compounds (small oxides, carbonyls, Cp compounds and three monofluorides), ωB97M-V is off by a mean of 0.22 eV (2.9%), which passes the limit of 5% that was set beforehand, as do its trends."], "members": [{"member": "VO", "note": "It's within the check.", "ωB97M-V": 7.2, "PBE0-D3(BJ)": 7.46, "r²SCAN-D4": 7.6, "B2GP-PLYP-D3(BJ)": 7.22, "CCSD(T)": 7.28}, {"member": "VO(OiPr)", "note": "ωB97M-V is 0.35 eV from CCSD(T) for this value, so the main value is unsure.", "ωB97M-V": 7.63, "PBE0-D3(BJ)": 7.52, "r²SCAN-D4": 7.11, "B2GP-PLYP-D3(BJ)": 7.14, "CCSD(T)": 7.27}, {"member": "VO(OiPr)2", "ωB97M-V": 7.97, "PBE0-D3(BJ)": 7.8, "r²SCAN-D4": 7.45, "B2GP-PLYP-D3(BJ)": 7.12}, {"member": "VO(OiPr)3", "ωB97M-V": 9.05, "PBE0-D3(BJ)": 8.88, "r²SCAN-D4": 8.75, "B2GP-PLYP-D3(BJ)": 8.97}], "agreement": {"margin": 0.05, "all methods": {"on_each_member's_sign": {"agree": 4, "disagree": 0}, "on_each_pair's_order": {"agree": 3, "disagree": 2, "too_close_to_tell": 1}}, "PBE0-D3(BJ) against ωB97M-V": {"on_each_member's_sign": {"agree": 4, "disagree": 0}, "on_each_pair's_order": {"agree": 6, "disagree": 0}, "mean_difference": -0.0475, "mean_absolute_difference_as_percent_of_the_mean_size": 2.2, "mean_absolute_difference_in_changes_between_members_as_percent_of_their_mean_size": 22.9}, "r²SCAN-D4 against ωB97M-V": {"on_each_member's_sign": {"agree": 4, "disagree": 0}, "on_each_pair's_order": {"agree": 4, "disagree": 2}, "mean_difference": -0.235, "mean_absolute_difference_as_percent_of_the_mean_size": 5.5, "mean_absolute_difference_in_changes_between_members_as_percent_of_their_mean_size": 50.6}, "B2GP-PLYP-D3(BJ) against ωB97M-V": {"on_each_member's_sign": {"agree": 4, "disagree": 0}, "on_each_pair's_order": {"agree": 3, "disagree": 2, "too_close_to_tell": 1}, "mean_difference": -0.35, "mean_absolute_difference_as_percent_of_the_mean_size": 4.5, "mean_absolute_difference_in_changes_between_members_as_percent_of_their_mean_size": 51.3}, "CCSD(T) against ωB97M-V": {"on_each_member's_sign": {"agree": 2, "disagree": 0}, "on_each_pair's_order": {"agree": 0, "disagree": 0, "too_close_to_tell": 1}, "mean_difference": -0.14, "mean_absolute_difference_as_percent_of_the_mean_size": 3.0, "mean_absolute_difference_in_changes_between_members_as_percent_of_their_mean_size": 102.3}}}, {"quantity": "the adiabatic electron affinity, in eV", "methods_and_checks": ["Single points in PySCF, in a triple-zeta basis with diffuse functions (quadruple zeta for CCSD(T)), on ωB97X-D3(BJ) structures, with a shared spin–orbit shift and, unless the value is vertical, zero-point energy. A member may never have been made. Each ion has the lowest form that any start reached. Other isomers weren't searched for, and may lie lower. The check that follows covers only the members that are marked as within it. On 36 measured adiabatic electron affinities of transition metals' compounds (mostly oxides and carbonyls, with only two halides), ωB97M-V is off by a mean of 0.20 eV (9.8%), which passes the limit of 12% that was set beforehand, as do its trends."], "members": [{"member": "VO", "note": "It's within the check. In the reference determinant of CCSD(T), VO⁻ is a mixture of spins (⟨S²⟩ is 2.18, against 2.00 for a pure triplet), which makes CCSD(T) and B2GP-PLYP-D3(BJ) less sure.", "ωB97M-V": 1.14, "PBE0-D3(BJ)": 0.93, "r²SCAN-D4": 0.85, "B2GP-PLYP-D3(BJ)": 0.96, "CCSD(T)": 1.2}, {"member": "VO(OiPr)", "ωB97M-V": 1.26, "PBE0-D3(BJ)": 1.38, "r²SCAN-D4": 1.52, "B2GP-PLYP-D3(BJ)": 1.22, "CCSD(T)": 1.37}, {"member": "VO(OiPr)2", "ωB97M-V": 1.35, "PBE0-D3(BJ)": 1.24, "r²SCAN-D4": 0.96, "B2GP-PLYP-D3(BJ)": 0.9}, {"member": "VO(OiPr)3", "ωB97M-V": 1.69, "PBE0-D3(BJ)": 1.45, "r²SCAN-D4": 1.06, "B2GP-PLYP-D3(BJ)": 0.87}], "agreement": {"margin": 0.05, "all methods": {"on_each_member's_sign": {"agree": 4, "disagree": 0}, "on_each_pair's_order": {"agree": 1, "disagree": 4, "too_close_to_tell": 1}}, "PBE0-D3(BJ) against ωB97M-V": {"on_each_member's_sign": {"agree": 4, "disagree": 0}, "on_each_pair's_order": {"agree": 5, "disagree": 1}, "mean_difference": -0.11, "mean_absolute_difference_as_percent_of_the_mean_size": 12.5, "mean_absolute_difference_in_changes_between_members_as_percent_of_their_mean_size": 67.8}, "r²SCAN-D4 against ωB97M-V": {"on_each_member's_sign": {"agree": 4, "disagree": 0}, "on_each_pair's_order": {"agree": 4, "disagree": 2}, "mean_difference": -0.262, "mean_absolute_difference_as_percent_of_the_mean_size": 28.9, "mean_absolute_difference_in_changes_between_members_as_percent_of_their_mean_size": 159.2}, "B2GP-PLYP-D3(BJ) against ωB97M-V": {"on_each_member's_sign": {"agree": 4, "disagree": 0}, "on_each_pair's_order": {"agree": 1, "disagree": 4, "too_close_to_tell": 1}, "mean_difference": -0.372, "mean_absolute_difference_as_percent_of_the_mean_size": 27.4, "mean_absolute_difference_in_changes_between_members_as_percent_of_their_mean_size": 150.0}, "CCSD(T) against ωB97M-V": {"on_each_member's_sign": {"agree": 2, "disagree": 0}, "on_each_pair's_order": {"agree": 1, "disagree": 0}, "mean_difference": 0.085, "mean_absolute_difference_as_percent_of_the_mean_size": 7.1, "mean_absolute_difference_in_changes_between_members_as_percent_of_their_mean_size": 41.7}}}, {"quantity": "the peak of the total cross section for ionisation by electrons, in Å²", "methods_and_checks": ["The binary-encounter-Bethe (BEB) model, on PySCF's Hartree–Fock orbitals with its threshold moved to DFT's ionisation energy, or on G₀W₀'s levels from ωB97X-D3(BJ). Both have core potentials beyond Ne. On 1 measured peak cross section of a transition metal's compound, BEB on Hartree–Fock's levels is off by 0.30 Å² (2.0%), but that is too few to judge."], "members": [{"member": "VO", "BEB on Hartree–Fock's levels": 5.26, "BEB on G₀W₀'s levels": 6.26}, {"member": "VO(OiPr)", "BEB on Hartree–Fock's levels": 14.5, "BEB on G₀W₀'s levels": 16.5}, {"member": "VO(OiPr)2", "BEB on Hartree–Fock's levels": 22.3, "BEB on G₀W₀'s levels": 26.0}, {"member": "VO(OiPr)3", "BEB on Hartree–Fock's levels": 31.1, "BEB on G₀W₀'s levels": 36.6}], "agreement": {"BEB on G₀W₀'s levels against BEB on Hartree–Fock's levels": {"on_each_member's_sign": {"agree": 4, "disagree": 0}, "on_each_pair's_order": {"agree": 6, "disagree": 0}, "mean_difference": 3.05, "mean_absolute_difference_as_percent_of_the_mean_size": 16.7, "mean_absolute_difference_in_changes_between_members_as_percent_of_their_mean_size": 17.8}}}, {"quantity": "the mean static electronic polarisability, in Å³", "methods_and_checks": ["ωB97M-V without its VV10 term, in PySCF, with all electrons in x2c-TZVPPall and diffuse functions. The polarisability is the electronic part alone, from the dipole in small static fields. The check that follows covers only the members that are marked as within it. On 16 measured polarisabilities (of hydrides, halides, three metallocenes and OsO4), ωB97M-V is off by a mean of 0.31 Å³ (3.6%), which passes the limit of 6% that was set beforehand, as do its trends."], "members": [{"member": "VO", "ωB97M-V": 13.0}, {"member": "VO(OiPr)", "ωB97M-V": 11.6}, {"member": "VO(OiPr)2", "ωB97M-V": 18.1}, {"member": "VO(OiPr)3", "ωB97M-V": 24.4}]}]}